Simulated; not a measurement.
{"formula": "ZrO2", "space_group": "Pca2_1", "property": "point defect", "of": {"defect": "interstitial Li"}, "method": {"name": "HSE06 supercell at one k-point, with the atoms relaxed from where r²SCAN left them after a search in PBEsol, and corrected for its size, with r²SCAN's changes of energy in a larger supercell of 192 atoms", "program": "VASP 6.6.1, with our DFT code for the band gap and the permittivities, and pydefect 0.10.1 for the correction", "known_error": "This sort of defect wasn't checked systematically, but donors' levels deeper than 0.1 eV were 0.3 eV from measured ones on average, and anion vacancies' 0.5 eV; those tests had no larger supercell and no relaxation in the hybrid."}, "notes": ["Charges from +1 to −1 were calculated, in a supercell of 96 atoms whose images lie 10.6 Å apart. There, at one mean-value k-point, away from Γ, VASP relaxed 15 defect structures with PBEsol, and then, with r²SCAN, the best at each charge that the defect held. A relaxation stops, often at its first step in the second functional, once it is predicted to gain under 4 meV more in the first or 8 meV in the second, and that gain is counted. One that runs out of steps may have up to 50 meV left. The size correction (after Kumagai and Oba) uses a static permittivity of 22 to 28 by axis.", "Only its likeliest places were calculated, so a lower one may have been missed. Only the nearest neighbours are listed, so longer bonds may be left out.", "The remaining notes are on the crystal's structure and ground state.", "The gap in r²SCAN is typically 20 to 30% too narrow, by our tests."], "caution": "Some of these results are doubtful; see the notes after them.", "structure": {"cell": {"a": 5.287, "b": 5.073, "c": 5.098}, "sites": [["Zr", "4a", 0.0306, 0.2336, 0], ["O", "4a", 0.1342, 0.4323, 0.3582], ["O", "4a", 0.2294, 0.9637, 0.7512]], "relaxed_in": "r²SCAN", "starting_structure": "a calculated one from the Materials Project"}, "values": {"host_band_gap_eV": 5.51, "stable_charges": [1, 0], "further_charges_may_be_stable": true, "transition_levels": [{"charges": "+1/0", "above_valence_band_eV": 4.99, "below_conduction_band_eV": 0.51}], "capture_of_a_carrier": {"charge_before": 0, "captures": "hole", "zero_phonon_line_eV": 4.99, "relaxation_energy_eV": 1.06, "mean_phonon_energy_meV": 63, "huang_rhys_factor": 16.8, "classical_barrier_to_nonradiative_capture_eV": 3.65, "emission_peak_if_radiative_eV": 3.93, "emission_width_at_300_K_eV": 0.66}}, "ground_state": {"method": "r²SCAN", "program": "our DFT code", "energy_above_hull_meV_per_atom": 17, "magnetic_order": "none"}, "notes_on_the_results": {"notes": ["VASP then relaxed the perfect cell and four of the defect's structures in HSE06, on the same lattice. The perfect cell's atoms moved by up to 0.02 Å, which gained 0.04 eV, and the defect's structures were given the same moves beforehand. The valence-band top is the perfect cell's highest level, moved by r²SCAN's step from its k-point to the true top. The gap of 5.51 eV is HSE06's by our DFT code on r²SCAN's structure, plus the 0.01 eV by which relaxing widened it at the cell's k-point.", "The study in r²SCAN has these doubts. A charge more negative than 0 would be unusual for this defect, and isn't counted. Its last electrons may be trapped on the host's atoms beside it. By this method an electron also traps itself in the perfect crystal, by perhaps 0.28 eV, so no more than the rest of its depth binds it to the defect. Whether a charge more negative than 0 is stable isn't known, since that turns on an energy that this method can't give. The hybrid started only from its structures, so a level beside a charge of −1 isn't settled here either.", "With r²SCAN, VASP also relaxed the states that are stable or nearly so in a larger supercell, of 192 atoms whose images lie 14.4 Å apart, and corrected them likewise. That changed their energies by +0.01 eV at +1, 0.00 eV at 0 and −0.02 eV at −1. HSE06 wasn't run in that cell, and its energies at those charges are given the same changes.", "As the Fermi level rises through the gap, the defect's charge seems to go from +1 to 0, then −1. (+1/0) lies 4.99 eV above the valence-band top and 0.51 eV below the conduction-band bottom. (0/−1) isn't settled, and came out 5.12 eV above the valence-band top and 0.39 eV below the conduction-band bottom.", "Counting from the valence-band top, the study from r²SCAN's energies, in HSE06's gap of 5.50 eV on r²SCAN's structure, has (+1/0) at 4.79 eV; (0/−1) unsettled at 5.12 eV. That study's energy at a charge of 0 isn't plain r²SCAN's, whose self-interaction tends to spread a carrier. The trapped electron's energy is taken from its orbital, as calculated in the same structure without that carrier. Not all of that study's levels are settled.", "At a charge of +1, it has 5 O at 1.78 to 2.06 Å. At a charge of 0, with one unpaired electron and 52% of the atoms' spin on one Zr, it has 5 O at 1.80 to 2.11 Å. At a charge of −1, it has 4 O at 1.82 to 2.04 Å.", "The defect's own relaxation in HSE06 gained 0.01 eV at +1, 0.02 eV at 0 and 0.03 eV at −1. With self-interaction taken out, the study in r²SCAN traps an electron 0.71 eV from the conduction-band bottom, at a charge of 0. Methods can differ by half an eV or more on such a carrier, even on one structure.", "At a charge of 0 the defect can capture a hole from the valence-band top, which frees 4.99 eV. The atoms then move, by 2.4 amu^½ Å in mass-weighted distance, and give 1.06 eV to phonons, so the emission peaks at 3.93 eV. Of that relaxation, 0.29 eV is the correction for the cell's size, mostly for the ions' polarisation beyond it. The motion and its forces are only those within the cell. By the forces that set off that motion, the phonons' mean energy is 63 meV, and so the Huang–Rhys factor is 17. That makes the band 0.61 eV wide at half its height in the cold, and 0.66 eV at 300 K. The two states' parabolas cross 3.7 eV up, which is the classical barrier to capture without light. Any error in HSE06's gap passes into these energies. Stiff modes rule the phonons' mean energy, so the Huang–Rhys factor is a lower bound. In our one test, HSE06 put the emission of C in GaN 0.6 eV too low.", "HSE06 often makes so wide a gap too narrow, by a few tenths of an eV or, in the widest, by over 2 eV, so levels may lie further from one edge or both than is given, and one just inside the true gap may be missed.", "The remaining notes are on the crystal's structure and ground state.", "The crystal lies 17 meV per atom above another structure of this formula, a measured one (COD 2300296) in space group P2_1/c."]}, "run_times": {"this_property": ["Our DFT code, r²SCAN single point (12 atoms, 72 k-points): 4 s on 4 vCPUs (AMD EPYC).", "Our DFT code, HSE06 single point with band energies (12 atoms, 36 k-points, bands at 8 k-points): 55 s on 16 vCPUs (Intel Xeon).", "Our DFT code, r²SCAN single point with band energies (12 atoms, 128 k-points, bands at 4 k-points): 6 s on 4 vCPUs (AMD EPYC).", "Our DFT code, r²SCAN DFPT Γ-point phonons, permittivity and Born charges with their ground state (12 atoms, 72 k-points, further k-points of its own for the field's response): 13 s on 16 vCPUs (AMD EPYC).", "pydefect, finite-size charge corrections, 29 runs: 2 to 6 s each on 4 vCPUs (AMD EPYC), summing to 79 s.", "Its runs, timed or not, include those on the perfect crystal, and the semilocal search for the defect's structures."]}}